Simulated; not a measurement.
{"material": "amorphous Ge₂₃Sb₂₀S₃₈Te₁₉", "family": "infrared chalcogenide glasses", "design": {"base": "S", "second": "Te", "second_percent": 19, "third": "Sb", "third_percent": 20, "fourth": "Ge", "fourth_percent": 23}, "nominal_atomic_percent": {"Ge": 23.0, "S": 38.0, "Sb": 20.0, "Te": 19.0}, "method": "One cell of this glass, which learned potentials quenched from the melt and DFT then relaxed. One cell's values scatter about the glass's. The melts were cooled under a load, which was chosen to bring six trial glasses near their measured densities. So fast a quench leaves more disorder than a real glass has, and the composition may really crystallise or unmix. VASP then calculated the cells in r²SCAN+rVV10 at one k-point, without spin. A cell counts as relaxed if no force is over 0.15 eV/Å. A learned potential proposes how the ions follow a strain or a field, and directions in which it slides are pinned. That can leave one cell's modulus a fifth too high. The moduli are Voigt's averages, an upper bound. Neighbours are counted within 0.4 Å of the sum of their covalent radii but not across four-membered rings, and their means are over the atoms. The mean bond length averages each kind of bond's median. The formation energy is from the elements' crystals and molecules, whose runs had their own cutoff and k-meshes, with no correction. The electrons' responses are plain r²SCAN's. The spectrum is of independent electrons on a finer mesh, with the empty bands raised by HSE06's shift. Tauc's line is fitted where α is 100,000 to 400,000 per cm. The index is at 1550 nm, from that spectrum alone. The index leaves out the defects' absorption, below the Tauc gap or under 0.25 eV in r²SCAN. A nearly gapless cell's index can be a fifth from the others'.", "check_against_measurements": {"summary": "Against measurements on chalcogenide films and glasses, this method's mean error, and its root-mean-square error in a change, were: density 3% low and 4% (32 cases, and 1 with no value); Young's modulus 14% low and 20% (32 cases); index 7% high and 11% (18 cases); dielectric constant κ 4% high and 24% (8 cases, and 2 with no value); Tauc gap 22% low and 29% (27 cases). Over amorphous materials of all sorts, they were 1% high and 2% for 50 bond lengths, and 1% high and 13% for 53 coordination numbers. Between like materials the Tauc gap did no better than predicting no change. There were too few cases to judge dielectric constant κ. No formation energy or thermal conductivity was compared.", "properties": {"density": {"bar": "met", "least_change_taken_as_resolved": "10%"}, "Young's modulus": {"bar": "missed, with an error in a change of 20%, against a bar of 13% and 44% for predicting no change", "least_change_taken_as_resolved": "22%"}, "refractive index": {"bar": "missed, with an error in a change of 11%, against a bar of 3.5% and 22% for predicting no change", "least_change_taken_as_resolved": "13%"}, "mean bond length": {"bar": "missed, with an error in a change of 2.7% among films, against a bar of 2% and 22% for predicting no change", "least_change_taken_as_resolved": "4%"}, "mean coordination number": {"bar": "missed, with an error in a change of 13% (15% among films), against a bar of 10% and 69% for predicting no change", "least_change_taken_as_resolved": "17%"}}, "failed": {"Tauc gap, between like materials": "an error in a change of 29%, against a bar of 9% and 24% for predicting no change"}}, "atoms_in_the_cell": {"Ge": 23, "S": 38, "Sb": 20, "Te": 19}, "density_g_per_cm3": 4.428, "youngs_modulus_gpa": 20.978, "mean_coordination": 2.64, "mean_bond_length_angstrom": 2.528, "formation_energy_ev_per_atom": -0.126, "static_dielectric_constant": 22.55, "refractive_index": 3.416, "tauc_gap_ev": 1.096, "bulk_modulus_gpa": 14.698, "shear_modulus_gpa": 8.311, "electronic_dielectric_constant": 10.484, "hse06_gap_between_levels_at_gamma_ev": 0.786, "failures": [], "structure_from_the_learned_potential": {"cubic_cell_side_angstrom": 14.215, "positions_angstrom": {"Ge": [[0.136, 3.806, 5.692], [12.317, 13.406, 1.392], [2.269, 5.711, 7.676], [9.74, 4.541, 9.133], [11.121, 6.684, 13.874], [2.198, 7.873, 12.871], [6.911, 2.166, 13.881], [11.861, 9.231, 5.746], [11.774, 5.798, 7.332], [13.919, 12.198, 12.457], [5.254, 13.852, 12.717], [1.121, 5.564, 11.125], [2.86, 12.497, 5.9], [0.12, 7.501, 4.855], [3.72, 10.886, 14.151], [8.516, 4.275, 13.165], [2.973, 8.388, 3.434], [13.24, 5.352, 4.177], [3.493, 10.713, 2.63], [12.219, 4.982, 12.421], [2.248, 11.87, 12.147], [6.23, 8.599, 4.101], [3.638, 12.414, 9.155]], "S": [[2.109, 12.083, 3.826], [6.373, 8.719, 10.69], [11.192, 5.587, 5.026], [11.83, 12.236, 3.207], [13.531, 9.45, 4.145], [6.273, 8.607, 6.316], [4.071, 8.644, 13.831], [9.324, 10.019, 8.685], [13.3, 7.722, 6.957], [11.587, 1.311, 1.747], [3.35, 13.871, 11.535], [6.636, 0.984, 11.743], [2.333, 4.244, 5.79], [4.822, 7.132, 3.229], [4.584, 0.354, 0.543], [9.555, 13.507, 10.715], [13.152, 5.973, 10.64], [4.745, 13.663, 5.763], [2.839, 3.169, 1.93], [1.44, 7.414, 2.123], [8.283, 8.026, 3.522], [4.422, 3.514, 13.02], [4.594, 5.967, 7.986], [6.879, 5.631, 12.262], [12.389, 11.249, 6.653], [0.52, 9.34, 13.121], [10.306, 4.108, 11.554], [9.425, 5.593, 0.617], [7.864, 3.246, 9.725], [2.326, 7.405, 10.677], [5.672, 10.723, 3.41], [13.42, 4.184, 7.651], [3.048, 10.611, 10.464], [2.22, 7.935, 5.518], [3.609, 10.706, 7.053], [8.642, 0.72, 0.471], [12.942, 4.699, 2.102], [8.552, 6.514, 9.181]], "Sb": [[8.957, 8.655, 5.885], [7.552, 13.356, 1.94], [0.206, 10.644, 7.898], [11.459, 12.844, 9.236], [5.341, 1.807, 3.579], [7.872, 10.66, 10.65], [5.218, 3.784, 5.686], [0.17, 9.454, 1.364], [9.726, 2.968, 4.016], [11.271, 0.829, 5.29], [10.774, 0.473, 12.513], [4.278, 4.891, 0.846], [9.608, 11.3, 2.576], [4.835, 4.228, 9.663], [13.849, 2.37, 1.79], [5.954, 11.395, 6.374], [10.473, 7.948, 9.445], [7.995, 1.622, 7.912], [2.801, 1.893, 13.957], [7.227, 7.947, 12.84]], "Te": [[12.961, 10.463, 10.315], [11.891, 8.148, 1.664], [7.921, 0.683, 4.397], [9.046, 11.464, 5.378], [10.956, 1.531, 7.97], [13.572, 2.86, 13.101], [1.22, 5.625, 13.707], [6.626, 3.993, 2.29], [10.061, 8.577, 12.295], [1.991, 3.577, 9.714], [6.233, 11.569, 13.51], [0.587, 13.493, 0.778], [10.971, 12.17, 13.755], [1.033, 13.379, 7.616], [4.78, 2.018, 7.864], [14.067, 1.397, 4.806], [6.547, 12.541, 9.039], [8.22, 3.971, 6.225], [13.254, 0.192, 10.842]]}}, "structure_relaxed_by_dft": {"cubic_cell_side_angstrom": 14.27, "positions_angstrom": {"Ge": [[14.266, 3.711, 5.783], [12.547, 13.374, 1.343], [2.088, 5.7, 7.557], [9.82, 4.415, 9.237], [11.157, 6.706, 14.006], [2.216, 8.024, 13.03], [6.969, 2.188, 13.943], [11.854, 9.466, 6.135], [11.782, 5.826, 7.438], [14.199, 12.244, 12.478], [5.362, 13.989, 12.617], [1.156, 5.632, 11.3], [2.83, 12.625, 5.968], [14.204, 7.479, 5.134], [3.928, 11.182, 14.22], [8.523, 4.297, 13.272], [2.823, 8.456, 3.745], [13.191, 5.328, 4.329], [3.044, 10.754, 2.66], [12.241, 5.025, 12.51], [2.481, 11.917, 12.158], [6.077, 8.796, 3.991], [3.792, 12.509, 9.113]], "S": [[1.88, 12.268, 4.011], [6.495, 8.789, 10.616], [11.148, 5.632, 5.191], [11.943, 12.229, 3.158], [13.4, 9.381, 4.313], [6.385, 8.824, 6.254], [4.114, 8.82, 13.873], [9.487, 9.749, 8.445], [13.342, 7.737, 7.252], [11.707, 1.195, 1.677], [3.462, 13.943, 11.409], [6.698, 1.195, 11.756], [2.203, 4.005, 5.868], [4.679, 7.183, 3.47], [4.601, 0.283, 0.416], [9.552, 13.601, 10.79], [13.236, 5.996, 10.741], [4.69, 13.848, 5.783], [2.862, 3.138, 1.87], [1.359, 7.436, 2.317], [8.083, 8.263, 3.265], [4.459, 3.63, 13.063], [4.392, 6.087, 7.827], [6.879, 5.686, 12.424], [12.77, 11.494, 6.777], [0.513, 9.472, 13.331], [10.323, 4.08, 11.68], [9.512, 5.508, 0.676], [7.956, 3.1, 9.702], [2.331, 7.487, 10.832], [5.388, 10.851, 3.337], [13.354, 4.124, 7.754], [3.014, 10.696, 10.307], [2.06, 7.751, 5.801], [3.749, 10.788, 6.932], [8.769, 0.683, 0.373], [12.978, 4.698, 2.215], [8.556, 6.357, 9.256]], "Sb": [[8.866, 8.666, 5.695], [7.587, 13.223, 1.609], [0.412, 10.724, 8.147], [11.452, 12.849, 9.273], [5.335, 1.861, 3.537], [8.136, 10.629, 10.452], [5.326, 3.83, 5.692], [0.2, 9.518, 1.556], [9.607, 2.701, 3.866], [11.235, 0.629, 5.221], [10.877, 0.367, 12.574], [4.264, 4.957, 0.859], [9.792, 11.236, 2.359], [4.737, 4.478, 9.614], [13.9, 2.366, 1.883], [6.019, 11.632, 6.188], [10.513, 7.738, 9.477], [7.987, 1.554, 7.839], [2.861, 1.948, 13.924], [7.175, 8.066, 12.861]], "Te": [[13.056, 10.463, 10.408], [11.926, 8.113, 1.769], [7.807, 0.522, 4.228], [9.322, 11.434, 5.234], [10.962, 1.431, 7.883], [13.683, 2.972, 13.19], [1.213, 5.745, 13.896], [6.597, 4.141, 2.403], [10.063, 8.558, 12.39], [2.01, 3.62, 9.903], [6.513, 11.723, 13.202], [0.766, 13.495, 0.754], [11.205, 12.077, 13.764], [1.223, 13.511, 7.906], [4.79, 2.143, 7.922], [14.003, 1.278, 4.874], [6.803, 12.558, 8.916], [8.254, 3.887, 6.097], [13.311, 0.185, 10.802]]}}, "run_times": ["melt and quench on a learned NEP in LAMMPS, and an anneal on PET-MAD-S 1.6, 6 runs (100 atoms): 1,411 to 1,464 s each on 4 vCPUs (AMD EPYC).", "r²SCAN+rVV10 relaxation in VASP, 6 runs (100 atoms): 407 to 2,114 s each on 16 vCPUs (AMD EPYC, Intel Xeon).", "r²SCAN response to a field in VASP, 4 runs (100 atoms): 1,486 to 2,414 s each on 16 vCPUs (AMD EPYC, Intel Xeon).", "r²SCAN+rVV10 force constants in VASP, 4 runs (100 atoms): 407 to 925 s each on 16 vCPUs (AMD EPYC, Intel Xeon).", "r²SCAN+rVV10 elastic constants in VASP, 6 runs (100 atoms): 751 to 1,863 s each on 16 vCPUs (AMD EPYC, Intel Xeon).", "HSE06 levels in VASP, 4 runs (100 atoms): 161 to 401 s each on 16 vCPUs (AMD EPYC, Intel Xeon).", "r²SCAN optical spectrum in VASP, 4 runs (100 atoms): 466 to 956 s each on 16 vCPUs (AMD EPYC, Intel Xeon)."]}